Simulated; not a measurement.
{"formula": "MnAl2O4", "space_group": "Fd-3m", "property": "relaxed structure and ground state", "method": {"name": "PBE", "program": "dft", "in_general": "The crystal is relaxed with density functional theory in a plane-wave PAW code, using PBE, a GGA functional, with spin. DFT starts from a learned potential's guess (PET-MAD or PET-OMat) where that lies near the starting structure, and from the starting structure too where the guess goes far. A few collinear magnetic orders are tried wherever a moment survives, and the relaxation keeps the starting symmetry unless such an order lowers it. All this is at 0 K, for perfectly ordered crystals, without zero-point energy, spin–orbit coupling, a Hubbard U or long-range dispersion forces."}, "structure": {"origin_choice": 2, "cell": {"a": 8.268}, "sites": [["Mn", "8a", 0.125, 0.125, 0.125], ["Al", "16d", 0.5, 0.5, 0.5], ["O", "32e", 0.266, 0.266, 0.266]], "relaxed_in": "PBE", "starting_structure": "a calculated one from the Materials Project", "before_relaxation": {"space_group": "Fd-3m", "origin_choice": 2, "cell": {"a": 8.187}, "sites": [["Mn", "8a", 0.125, 0.125, 0.125], ["Al", "16d", 0.5, 0.5, 0.5], ["O", "32e", 0.2664, 0.2664, 0.2664]]}}, "values": {"volume_Å3_per_atom": 10.09, "density_g_per_cm3": 4.06, "formation_energy_eV_per_atom": -2.535, "band_gap_eV": 2.29, "least_direct_gap_eV": 2.29, "magnetic_order": "antiferromagnetic", "net_spin_moment_μB_per_formula_unit": 0.0, "largest_atomic_spin_moment_μB": 3.87}, "notes_on_the_results": {"notes": ["Relaxed MnAl₂O₄: space group Fd-3m, 14 atoms in the primitive cell, 10.09 Å³ per atom, 4.06 g/cm³", "Neighbours: Mn has 4 O at 2.02 Å [MnO₄ tetrahedron]. Al has 6 O at 1.94 Å [AlO₆ octahedron, angles 82 to 98°]. O has 3 Al at 1.94 Å and 1 Mn at 2.02 Å. The shortest Al–Al distance is 2.92 Å, Mn–Al 3.43 Å and Mn–Mn 3.58 Å.", "Formation energy: −2.535 eV per atom, from α-Mn (space group I-43m, taken as ferrimagnetic, unlike the real metal), fcc Al (space group Fm-3m) and O₂ molecules.", "Magnetism: antiferromagnetic, with no net moment. Spins are opposed in all of the Mn–Mn pairs at 3.58 Å. The spins form alternating (100) layers, 2.1 Å apart. The moments within atomic spheres, whose radii are about 0.4 of each atom's shortest bond and so grow with it, are Mn ±3.87, O ±0.05 μB.", "This is the lowest state found from five collinear starts. On the structure relaxed from parallel spins, rougher runs with fewer k-points give the states these energies in meV per Mn, by the share of Mn–Mn pairs that are opposed: this order (all at 3.58 Å), −52; 3/4 at 3.58 Å, −44; half at 3.58 Å, −33; 1/4 at 3.58 Å, −18.5; parallel, 0. With the full k-points, and relaxed only where that promised a gain, this state lies 52 meV per Mn below parallel spins. This order promised next to none, so its structure is the one to which the parallel start relaxed.", "Band gap (PBE): 2.29 eV, direct, at Γ. The valence bands are as high at a point near k = (0.29, 0.29, 0), to within 0.01 eV. Here k is in the reciprocal axes of the conventional cell."]}, "run_times": {"this_calculation": ["PBE single point, 8 runs (spin-polarised): from 3 s (14 atoms, 4×4×4 k-mesh) to 7 s (14 atoms, 7×7×7 k-mesh) on 4 vCPUs (AMD EPYC), summing to 38 s.", "PBE relaxation (14 atoms, 4×4×4 k-mesh, spin-polarised, 5 steps): 5 s on 4 vCPUs (AMD EPYC).", "PBE single point with band energies, 2 runs (14 atoms, 7×7×7 k-mesh, spin-polarised): 9 s (bands at 9 k-points) and 10 s (bands at 33 k-points) on 4 vCPUs (AMD EPYC).", "Together these used 4.1 vCPU-minutes."]}}